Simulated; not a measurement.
{"formula": "HfVMn", "space_group": "Amm2", "property": "relaxed structure and formation energy", "method": {"name": "r²SCAN", "program": "dft", "known_error": "On magnetic metals in our tests, it missed measured formation enthalpies by 0.08 eV per atom and volumes by 2% on average. Its competing phases and elements may have used any of our builds. Put on one zero, their energies agreed within 0.13 meV per atom in nine of ten, but about one magnetic run in fifty ended in another state."}, "notes": ["A learned potential took the relaxation's first steps, and DFT finished it. No distortion of lower symmetry was looked for, except any that an order of spins or orbitals brings, so the crystal may be unstable against one.", "The values with spin–orbit coupling rest on a further run, with no atom moved and the spins started along c. All the others leave it out.", "The hull is built from a list of measured and predicted phases of these elements, in the same method. Most of those were relaxed by a learned potential and then loosely by DFT, which in a few left the potential's cell as it was.", "In our tests the cohesive energies of 22 transition metals missed by 0.4 eV per atom on average, and a compound carries its elements' errors in proportion.", "The states at the Fermi level are averaged over about 0.1 eV.", "A label such as Hf1 counts that element's sites, in the structure's order.", "The formation energy is relative to hcp Hf, bcc V and antiferromagnetic δ-Mn (lower in r²SCAN than its usual form).", "r²SCAN can give a metal moments that are too large, or that the real one lacks, and can choose the wrong order."], "caution": "Some of these results are doubtful; see the notes after them.", "structure": {"cell": {"a": 8.213, "b": 5.182, "c": 8.919}, "sites": [["Hf", "4c", 0.1886, 0, 0], ["Hf", "4c", 0.3153, 0, 0.3311], ["V", "4c", 0.2557, 0, 0.6685], ["V", "4d", 0, 0.2411, 0.2544], ["Mn", "2a", 0, 0, 0.499], ["Mn", "2b", 0.5, 0, 0.8408], ["Mn", "4e", 0.5, 0.247, 0.0823]], "relaxed_in": "r²SCAN", "before_relaxation": {"source": "a guess, made by putting other elements into a known structure and scaling its cell", "space_group": "Amm2", "cell": {"a": 8.38, "b": 5.127, "c": 8.758}, "sites": [["Hf", "4c", 0.192, 0, 0], ["Hf", "4c", 0.3192, 0, 0.3342], ["V", "4c", 0.2589, 0, 0.6654], ["V", "4d", 0, 0.2479, 0.2524], ["Mn", "2a", 0, 0, 0.501], ["Mn", "2b", 0.5, 0, 0.8388], ["Mn", "4e", 0.5, 0.2438, 0.083]]}}, "values": {"formation_energy_eV_per_atom": -0.13, "energy_above_hull_meV_per_atom": 58, "cohesive_energy_eV_per_atom": 4.88, "band_gap_eV": 0.0, "states_at_fermi_level_per_eV_per_atom": 0.92, "unenhanced_sommerfeld_coefficient_mJ_per_K2_per_mol_of_atoms": 2.16, "density_g_per_cm3": 9.95, "volume_Å3_per_atom": 15.81, "magnetic_order": "antiferromagnetic", "kind_of_order_is_decided_in_this_method": false, "net_moment_μB_per_formula_unit": 0.0, "formation_energy_with_spin_orbit_eV_per_atom": -0.135, "band_gap_with_spin_orbit_eV": 0.0, "states_at_fermi_level_with_spin_orbit_per_eV_per_atom": 0.92, "dimensions_of_bonding": 3, "is_polar": true, "nearest_neighbours_Å": {"V–V": 2.5, "Mn–Mn": 2.51, "V–Mn": 2.51, "Hf–Mn": 2.93, "Hf–V": 2.96}, "neighbours": {"Hf1": "5 Mn (1 at 2.93, 2 at 2.95 and 2 at 3.02 Å), 7 V at 3.00 to 3.05 Å and 4 Hf (1 at 3.10, 1 at 3.13 and 2 at 3.17 Å)", "Hf2": "5 V (2 at 2.96, 2 at 3.01 and 1 at 3.05 Å), 7 Mn at 2.98 to 3.01 Å and 4 Hf (1 at 3.03, 1 at 3.13 and 2 at 3.17 Å)", "V1": "4 Mn (2 at 2.52, 1 at 2.53 and 1 at 2.59 Å), 2 V at 2.61 Å and 6 Hf (3 at 3.01 and 3 at 3.05 Å) [icosahedron]", "V2": "4 V (1 at 2.50, 2 at 2.61 and 1 at 2.68 Å), 2 Mn at 2.51 and 2.64 Å and 6 Hf (2 at 2.96, 2 at 3.00 and 2 at 3.02 Å) [icosahedron]", "Mn1": "6 V (2 at 2.51, 2 at 2.59 and 2 at 2.64 Å) and 6 Hf (2 at 2.99 and 4 at 3.02 Å) [icosahedron]", "Mn2 and Mn3": "4 Mn at 2.51 to 2.65 Å, 2 V at 2.52 to 2.53 Å and 6 Hf at 2.93 to 3.01 Å [icosahedron]"}, "lowest_mixture_of_other_formulas": [{"formula": "VMn", "space_group": "Pm-3m", "share_of_atoms": 0.667, "formation_energy_eV_per_atom": -0.224, "structure_is_from": "the Materials Project"}, {"formula": "Hf", "share_of_atoms": 0.333}], "energy_above_that_mixture_meV_per_atom": 19}, "notes_on_the_results": {"notes": ["The crystal lies 58 meV per atom above another structure of this formula, one from OQMD in space group Imma. That structure has a formation energy of −0.188 eV per atom and 16.0 Å³ per atom, and is listed with 6 atoms in its primitive cell. On its own mesh of k-points, that structure's gap is zero in r²SCAN.", "The magnetic order is undecided, since the lowest states are too close to rank with confidence.", "Against the structure on which the magnetic orders were first compared, the lowest one's relaxation strains the crystal by up to 2.1%."]}, "run_times": {"relaxation_and_ground_state": ["The learned potential PET-OMat, first guess at the structure, which DFT may not use (12 atoms): 10 s on 4 vCPUs (AMD EPYC).", "r²SCAN single point (12 atoms, 48 k-points, spin-polarised): 3.0 min on 4 vCPUs (Intel Xeon).", "r²SCAN single point, 2 runs (12 atoms, spin-polarised, light settings): 1.7 min (256 k-points) and 7.4 min (245 k-points) on 16 vCPUs (Intel Xeon).", "r²SCAN relaxation, 6 runs (spin-polarised): from 47 s (24 atoms, 108 k-points, 7 steps) to 1.8 min (12 atoms, 192 k-points, 8 steps) on 16 vCPUs, summing to 8.5 min.", "r²SCAN single point (12 atoms, 256 k-points, light settings): 51 s on 4 vCPUs (Intel Xeon).", "r²SCAN single point, 35 runs (spin-polarised): from 13 s (12 atoms, 256 k-points, light settings) to 3.7 min (12 atoms, 480 k-points) on 16 vCPUs, summing to 30 min.", "r²SCAN single point with band energies (24 atoms, 240 k-points, bands at 135 k-points, spin-polarised): 5.2 min on 16 vCPUs (Intel Xeon).", "r²SCAN single point with density of states (24 atoms, 54 k-points, 432-point k-mesh for the density of states, spin-polarised): 2.7 min on 16 vCPUs (Intel Xeon).", "r²SCAN+SOC single point with density of states (24 atoms, 54 k-points, 432-point k-mesh for the density of states): 4.2 min on 16 vCPUs (Intel Xeon).", "Together these used 16 vCPU-hours."]}}